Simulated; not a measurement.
{"formula": "SrCaMnSe3", "space_group": "Cmcm", "property": "orbital make-up of the electronic states", "method": {"name": "r²SCAN+rVV10, with Löwdin's projections of the states", "program": "our DFT code", "known_error": "In our tests on 61 crystals, our DFT code and VASP agreed within 0.05 eV on a centre and 1 point on a share nine times in ten, but another choice of orbitals often changes a share by 10 to 60% of itself, and typically moves a centre by 0.1 eV, or by 0.3 for an early metal's d and 0.7 for a metal's p."}, "notes": ["Our DFT code projects the states on free atoms' orbitals, made orthogonal by Löwdin's method, and our own script averages over energy, so counts and shares are approximate.", "A shell's centre is the mean energy of the middle 80% of its filled states, over all its element's atoms, and its marks are the means around their 10% and 90% points. Its count includes its share of the bonds, so a formally empty shell has one too.", "Energies are from the valence-band top, and states are counted down to −12 eV, or −17 for Se 4p. A shell may have gaps between its marks, so its centre is a mean and needn't be a level. Weight in a distant band can pull a mark far out, and the centre too.", "The shares of the highest filled and the lowest empty state are means over any states that are degenerate with them. Those within 0.3 eV can differ, since a flatter band nearby can outweigh that state.", "The rest of the states lies in shells that aren't named, such as most elements' outer s, or in no orbital, as between the atoms. Most metals' empty p shells aren't projected on, so their neighbours' counts and shares take in part of that weight.", "The empty d shells of Sr and Ca are projected on for the shares, and not for the counts.", "The d shells of Sr and Ca are wide enough to take in part of the neighbours' states, so their weight in the filled states can be too high.", "These states are calculated without spin–orbit coupling, which would split Se 4p.", "The remaining notes are on the crystal's structure and ground state.", "Without a U, the gap in r²SCAN+rVV10 of a compound with moments on an open d shell can be several times too narrow.", "r²SCAN+rVV10 can choose the wrong magnetic order, or give one to a crystal that really has none."], "values": {"filled_shells": {"Mn 3d": {"electrons_per_atom": 5.4, "centre_eV": -2.51, "lower_mark_eV": -3.6, "upper_mark_eV": -0.6}, "Se 4p": {"electrons_per_atom": 5.2, "centre_eV": -1.97, "lower_mark_eV": -3.6, "upper_mark_eV": -0.6}}, "shares_within_0.3_eV_of_the_valence_band_top_percent": {"Se 4p": 66, "Mn 3d": 23, "Ca 3d": 5, "Sr 4d": 3, "the rest": 3}, "shares_within_0.3_eV_of_the_conduction_band_bottom_percent": {"Mn 3d": 42, "Sr 4d": 29, "Ca 3d": 15, "Se 4p": 4, "the rest": 12}, "shares_of_the_highest_filled_state_percent": {"Se 4p": 66, "Mn 3d": 24, "Ca 3d": 4, "Sr 4d": 2, "the rest": 3}, "shares_of_the_lowest_empty_state_percent": {"Mn 3d": 35, "Sr 4d": 34, "Ca 3d": 18, "Se 4p": 1, "the rest": 11}}, "structure": {"cell": {"a": 4.171, "b": 13.65, "c": 11.002}, "sites": [["Sr", "4c", 0, 0.2458, 0.25], ["Ca", "4a", 0, 0, 0], ["Mn", "4c", 0, 0.5268, 0.25], ["Se", "4c", 0, 0.9198, 0.25], ["Se", "8f", 0, 0.3598, 0.5739]], "relaxed_in": "r²SCAN+rVV10", "starting_structure": "a calculated one from the Open Quantum Materials Database"}, "ground_state": {"method": "r²SCAN+rVV10", "program": "our DFT code", "energy_above_hull_meV_per_atom": 58, "magnetic_order": "antiferromagnetic"}, "run_times": {"this_property": ["Our DFT code, r²SCAN+rVV10 single point with density of states, 2 runs (24 atoms, 48 k-points, 280-point k-mesh for the density of states, spin-polarised): 2.5 to 3.0 min each on 16 vCPUs (AMD EPYC).", "Of these, the runs added for the analysis of the shells (methods run: r²SCAN+rVV10) used 40 vCPU-minutes.", "Of these, the runs added for the analysis of the band edges (methods run: r²SCAN+rVV10) used 48 vCPU-minutes.", "A calculation may also rest on runs that weren't added for it."]}}